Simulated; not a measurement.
{"property": "hyperfine couplings of a paramagnetic defect, as ESR and ENDOR would see them", "host": "zircon, ZrSiO₄", "formula": "ZrSiO4", "defect": "Al on a site of Si next to La on a site of Zr", "symbol": "Al_Si–La_Zr", "charge": -1, "spin_S": "1/2", "method": "Every coupling is calculated by DFT, and not measured, in the plane-wave PAW program VASP 6.6.1 (a patched build), with the tensors as in Szász, Hornos, Marsman and Gali (Phys. Rev. B 88, 075202). Each is under its method's name: the screened hybrid HSE06; DD-PBE0, an unscreened hybrid with a share of 1/ε∞ = 0.257 of exact exchange (with ε∞ from r²SCAN in our DFT code); the meta-GGA r²SCAN; or the GGA PBEsol. With less exact exchange a trapped carrier tends to spread further. The cell has 180 sites, on r²SCAN's lattice from our DFT code, with the Γ point alone, a cutoff of 400 eV and the PAW files Al_GW, La_GW, O, Si_GW and Zr_sv_GW. The starting structure and the spin came from an earlier search over sites, shapes and spins, in r²SCAN and HSE06 in our DFT code. HSE06 relaxed it at that spin, aiming at forces under 0.05 eV/Å. Each method was then made self-consistent at that one structure and spin, from HSE06's orbitals. The contact term includes VASP's perturbative term for the core's polarisation at O, which VASP finds with a GGA's potential in every method. It leaves out the frozen core's polarisation at Al, La, Si and Zr. No quadrupole coupling is given for La, as the field gradient there depends too much on the PAW file or on spin–orbit coupling. The calculation is scalar-relativistic, with no spin–orbit coupling, and so has no g shift and no orbital term. It has no vibrations either. Nuclear spins, moments and abundances are from EasySpin's table, after Stone (IAEA INDC(NDS)-0658 and 0650).", "lab_check": "For nuclei other than transition-metal guests' own, the method passed its check against 73 measured couplings of 45 centres: HSE06's median error in a coupling's size was 7%, with 65 within 30%. DD-PBE0's was 7%, r²SCAN's 10% and PBEsol's 19%. HSE06's median error in 16 measured quadrupole couplings' sizes was 8%, and 58 of 71 centres had the point group of their source's model. Signs weren't checked, and many of the measured values were read from abstracts or from others' tables. Another 8 measured centres have no finished calculation.", "known_error": "In tests in HSE06 on a few centres, the largest coupling of the atom with the most spin changed by up to 7% in a cell twice as large (5 centres, in SiC, AlN, Si₃N₄ and HfO₂), by up to 3% with a higher cutoff and finer grids (9 centres), and by under 1% when relaxed further (10). In the first two of those tests, weaker couplings changed by up to 11% and 6%. All of those were at the Γ point. For five more centres in smaller cells of InGaZnO₄, In₂O₃ and ZnO, three of them at a mean-value point, the higher cutoff and finer grids changed none by over 4%. In narrower gaps the spin reaches further, and the errors are larger: for Se⁺ in Si, in PBEsol, 512 sites on a mesh changed the nearest Si's coupling by about 20%, and a weaker one by over a factor of two. Each PAW file was tested on a few small radicals or free ions, against all-electron X2C in PySCF in the same functional, with the coupling's operator by our own code. Each isotope below has VASP's error in a for the worst test with s-like spin, and for the worst with pure p or d spin, whose a comes from polarisation alone, where there was such a test. Those errors are percentages of the all-electron HSE06 value, and a positive one lies on the side away from zero. With p or d spin, much of r²SCAN's and PBEsol's difference from HSE06 in a is this error in the core's treatment, so b and the atoms' spins compare the functionals more fairly. The field gradients weren't tested in that way. Quadrupole couplings of B, Zn, Ga, Ge and In may be somewhat off. Searching 61 defects again, with three times the random moves, found a lower state at 7 of their 183 stable charges (4%).", "definitions": "Couplings are for H = S·A·I, with the state's whole spin S, and include the sign of the isotope's magnetic moment. The isotropic part a is the contact term. The axial part b is half of the dipolar principal value of largest size, so an axial tensor has a + 2b along its axis and a − b across it. At g = 2, 28.0 MHz splits a line by 1 mT. Vzz is the electric field gradient's principal value of largest size, and η is |Vxx − Vyy|/|Vzz|. In the methods other than HSE06, b and Vzz are from the principal values whose axes lie nearest to HSE06's. An atom's spin is the net spin, in electrons, of all the space that is nearer to it than to any other atom, so a vacancy's is shared among its neighbours. The parts by angular momentum are those within its PAW sphere, which misses much of a diffuse orbital and can take in some of a neighbour's. Places are in Å from the defect's middle. They and the axes are in the Cartesian frame of the primitive cell below. A small v is a vacancy.", "notes": ["The search met a lower state, at this charge or another, in which the host had rearranged further or another defect had formed. That state wasn't taken as a start.", "The quadrupole coupling of Al may be somewhat too small, through its PAW file.", "A small a of Zr is rough, and wasn't used in finding the point group. The couplings were calculated with VASP's fine grid doubled. "], "structure_in_HSE06": {"in_words": "One Al lies on a 4-fold site of Si, with 4 O at 1.69 to 1.75 Å. One La lies on an 8-fold site of Zr, with 8 O at 2.32 to 2.48 Å. Those two atoms are 3.67 Å apart.", "atoms_as_element_x_y_z_spin": ["Al -0.01 1.65 0.80 -0.01", "La 0.01 -1.65 -0.80 0.01", "O 0.07 0.71 -0.60 0.10", "O -1.26 1.52 1.94 0.01", "O 1.27 1.59 1.92 0.00", "O -0.24 3.13 -0.13 0.72", "O 2.29 -1.73 -1.17 0.00", "O -2.28 -1.72 -1.17 0.00", "O 0.00 -3.97 -0.41 0.00", "O 1.29 -1.69 1.30 0.00", "O -1.28 -1.69 1.30 0.00", "O 0.00 -0.45 -2.95 0.00", "O 0.01 -3.01 -2.87 0.00", "Zr 0.02 1.58 3.73 0.00"]}, "spin_on_all_atoms_by_element": {"HSE06": {"Al": -0.01, "La": 0.01, "O": 1.03, "Si": 0.0, "Zr": -0.02}, "DD-PBE0": {"Al": -0.01, "La": 0.01, "O": 1.03, "Si": 0.0, "Zr": -0.02}, "r²SCAN": {"Al": -0.01, "La": 0.01, "O": 1.02, "Si": 0.0, "Zr": -0.02}, "PBEsol": {"Al": -0.01, "La": 0.01, "O": 1.01, "Si": 0.0, "Zr": -0.02}}, "isotopes": {"¹³⁹La": {"I": "7/2", "γ/2π_MHz/T": 6.061, "Q_barn": 0.2, "natural_abundance_percent": 99.91, "tests_on_radicals": {"with pure d spin": "none", "with s-like spin": {"all_electron_a_in_HSE06_MHz": 2920, "VASP's_error_percent": {"HSE06": -8, "r²SCAN": -11, "PBEsol": -17}}, "VASP's_error_in_b_in_HSE06_percent": -2}}, "²⁷Al": {"I": "5/2", "γ/2π_MHz/T": 11.103, "Q_barn": 0.1466, "natural_abundance_percent": 100.0, "tests_on_radicals": {"with s-like spin": {"all_electron_a_in_HSE06_MHz": 640, "VASP's_error_percent": {"HSE06": -1, "r²SCAN": -5, "PBEsol": 0}}, "with pure p spin": {"all_electron_a_in_HSE06_MHz": -118, "VASP's_error_percent": {"HSE06": 4, "r²SCAN": 11, "PBEsol": -4}}, "VASP's_error_in_b_in_HSE06_percent": 0}}, "¹⁷O": {"I": "5/2", "γ/2π_MHz/T": -5.774, "Q_barn": -0.0256, "natural_abundance_percent": 0.038, "tests_on_radicals": {"with s-like spin": {"all_electron_a_in_HSE06_MHz": -275, "VASP's_error_percent": {"HSE06": 3, "r²SCAN": 15, "PBEsol": 6}}, "with pure p spin": {"all_electron_a_in_HSE06_MHz": -58.8, "VASP's_error_percent": {"HSE06": 5, "r²SCAN": 69, "PBEsol": 19}}, "VASP's_error_in_b_in_HSE06_percent": 2}}, "⁹¹Zr": {"I": "5/2", "γ/2π_MHz/T": -3.975, "Q_barn": -0.176, "natural_abundance_percent": 11.22, "tests_on_radicals": {"with pure d spin": {"all_electron_a_in_HSE06_MHz": 241, "VASP's_error_percent": {"HSE06": 16, "r²SCAN": 58}}, "with s-like spin": {"all_electron_a_in_HSE06_MHz": -255, "VASP's_error_percent": {"HSE06": -12, "r²SCAN": -9, "PBEsol": -10}}, "VASP's_error_in_b_in_HSE06_percent": 0}}, "²⁹Si": {"I": "1/2", "γ/2π_MHz/T": -8.465, "natural_abundance_percent": 4.6832, "tests_on_radicals": {"with s-like spin": {"all_electron_a_in_HSE06_MHz": -416, "VASP's_error_percent": {"HSE06": 1, "r²SCAN": -5, "PBEsol": 2}}, "with pure p spin": {"all_electron_a_in_HSE06_MHz": -145, "VASP's_error_percent": {"HSE06": 3, "r²SCAN": -15, "PBEsol": 8}}, "VASP's_error_in_b_in_HSE06_percent": -1}}}, "about_the_shells": "No symmetry was imposed on the runs. The approximate point group has those of the crystal's operations that keep the nearby atoms within 0.07 Å (0.2 Å in a flexible network, if its bonds match), and the main spins and their couplings within 15%, in HSE06 or on a mesh if one was run. Spins and tensors are averaged over it, since the supercell and its k-point often have less symmetry than the defect. Where they split like nuclei by more than that, the group found is too low. A shell is the nuclei of one element that lie about as far from the defect's middle and whose principal values match within about 5% of the largest, by symmetry or by chance. Its values are their mean, and its place, neighbours and axis are those of one of them. Only the defect's own atoms, those with the most spin and the most strongly coupled are given, and none that lies nearly as close to the defect's image in the next cell. The values are for one frozen structure, whose spin can be gathered on fewer atoms than ESR finds. A real centre that hops or tunnels between like distortions shows their average, and one on another of the host's sites may differ.", "approximate_point_group": "C1", "shells": [{"nucleus": "¹³⁹La", "count": 1, "role": "the defect's own", "place_Å": "0.01 -1.65 -0.80", "from_the_nearest_atom_with_the_most_spin_Å": 4.83, "neighbours": "8 O at 2.32 to 2.48 Å", "spin_on_each_atom": {"HSE06": 0.006, "DD-PBE0": 0.005, "r²SCAN": 0.008, "PBEsol": 0.011}, "spin_in_its_sphere_in_HSE06": {"s": 0.001, "p": 0.004, "d": 0.001, "f": 0.001}, "isotropic_a_MHz": {"HSE06": 24.7, "DD-PBE0": 24.6, "r²SCAN": 36.0, "PBEsol": 23.7}, "axial_b_MHz": {"HSE06": 10.2, "DD-PBE0": 9.76, "r²SCAN": 15.4, "PBEsol": 21.0}, "principal_values_in_HSE06_MHz": [45.1, 14.6, 14.5], "axis_of_b_in_HSE06": "0.02 1.00 0.09"}, {"nucleus": "²⁷Al", "count": 1, "role": "the defect's own", "place_Å": "-0.01 1.65 0.80", "from_the_nearest_atom_with_the_most_spin_Å": 1.75, "neighbours": "4 O at 1.69 to 1.75 Å", "spin_on_each_atom": {"HSE06": -0.007, "DD-PBE0": -0.007, "r²SCAN": -0.008, "PBEsol": -0.005}, "spin_in_its_sphere_in_HSE06": {"s": -0.003, "p": -0.006}, "isotropic_a_MHz": {"HSE06": -26.4, "DD-PBE0": -26.5, "r²SCAN": -25.3, "PBEsol": -21.2}, "axial_b_MHz": {"HSE06": 1.22, "DD-PBE0": 1.23, "r²SCAN": 0.9, "PBEsol": 0.81}, "principal_values_in_HSE06_MHz": [-28.0, -27.2, -23.9], "axis_of_b_in_HSE06": "-0.16 0.86 -0.48", "quadrupole_coupling_eQVzz/h_MHz": {"HSE06": -11.6, "DD-PBE0": -11.7, "r²SCAN": -10.8, "PBEsol": -10.6}, "η_in_HSE06": 0.79}, {"nucleus": "¹⁷O", "count": 1, "role": "the one with the most spin in HSE06", "place_Å": "-0.24 3.13 -0.13", "neighbours": "1 Al at 1.75 Å and 2 Zr at 2.07 to 2.82 Å", "spin_on_each_atom": {"HSE06": 0.718, "DD-PBE0": 0.726, "r²SCAN": 0.639, "PBEsol": 0.538}, "spin_in_its_sphere_in_HSE06": {"s": 0.011, "p": 0.595}, "isotropic_a_MHz": {"HSE06": -43.1, "DD-PBE0": -43.0, "r²SCAN": -79.3, "PBEsol": -22.9}, "core's_part_of_a_in_HSE06_MHz": 94.5, "axial_b_MHz": {"HSE06": -112, "DD-PBE0": -113, "r²SCAN": -101, "PBEsol": -82.6}, "principal_values_in_HSE06_MHz": [-266, 69.2, 68.0], "axis_of_b_in_HSE06": "-0.40 0.56 0.73", "quadrupole_coupling_eQVzz/h_MHz": {"HSE06": -13.2, "DD-PBE0": -13.4, "r²SCAN": -11.5, "PBEsol": -9.36}, "η_in_HSE06": 0.34}, {"nucleus": "¹⁷O", "count": 1, "place_Å": "-1.18 4.91 1.12", "from_the_nearest_atom_with_the_most_spin_Å": 2.37, "neighbours": "1 Si at 1.64 Å and 2 Zr at 2.17 to 2.29 Å", "spin_on_each_atom": {"HSE06": 0.161, "DD-PBE0": 0.158, "r²SCAN": 0.177, "PBEsol": 0.192}, "spin_in_its_sphere_in_HSE06": {"s": 0.005, "p": 0.142}, "isotropic_a_MHz": {"HSE06": -34.1, "DD-PBE0": -34.0, "r²SCAN": -39.8, "PBEsol": -23.8}, "core's_part_of_a_in_HSE06_MHz": 23.3, "axial_b_MHz": {"HSE06": -27.9, "DD-PBE0": -27.5, "r²SCAN": -30.0, "PBEsol": -30.6}, "principal_values_in_HSE06_MHz": [-89.8, -6.62, -5.74], "axis_of_b_in_HSE06": "-0.31 0.84 0.44", "quadrupole_coupling_eQVzz/h_MHz": {"HSE06": 2.45, "DD-PBE0": 2.43, "r²SCAN": 2.39, "PBEsol": 2.41}, "η_in_HSE06": 0.47}, {"nucleus": "¹⁷O", "count": 1, "place_Å": "0.07 0.71 -0.60", "from_the_nearest_atom_with_the_most_spin_Å": 2.49, "neighbours": "1 Al at 1.69 Å, 1 Zr at 2.02 Å and 1 La at 2.37 Å", "spin_on_each_atom": {"HSE06": 0.098, "DD-PBE0": 0.096, "r²SCAN": 0.122, "PBEsol": 0.136}, "spin_in_its_sphere_in_HSE06": {"s": 0.002, "p": 0.09}, "isotropic_a_MHz": {"HSE06": -7.4, "DD-PBE0": -7.29, "r²SCAN": -13.4, "PBEsol": -4.16}, "core's_part_of_a_in_HSE06_MHz": 14.9, "axial_b_MHz": {"HSE06": -17.7, "DD-PBE0": -17.4, "r²SCAN": -21.2, "PBEsol": -22.2}, "principal_values_in_HSE06_MHz": [-42.8, 10.5, 10.1], "axis_of_b_in_HSE06": "0.02 1.00 0.01", "quadrupole_coupling_eQVzz/h_MHz": {"HSE06": 2.61, "DD-PBE0": 2.57, "r²SCAN": 2.61, "PBEsol": 2.7}, "η_in_HSE06": 0.25}, {"nucleus": "¹⁷O", "count": 1, "place_Å": "0.02 3.69 -2.67", "from_the_nearest_atom_with_the_most_spin_Å": 2.61, "neighbours": "1 Si at 1.64 Å and 2 Zr at 2.15 to 2.29 Å", "spin_on_each_atom": {"HSE06": 0.021, "DD-PBE0": 0.021, "r²SCAN": 0.025, "PBEsol": 0.028}, "spin_in_its_sphere_in_HSE06": {"s": 0.002, "p": 0.019}, "isotropic_a_MHz": {"HSE06": -12.2, "DD-PBE0": -12.2, "r²SCAN": -12.7, "PBEsol": -10.0}, "core's_part_of_a_in_HSE06_MHz": 2.97, "axial_b_MHz": {"HSE06": -3.99, "DD-PBE0": -3.96, "r²SCAN": -4.46, "PBEsol": -4.64}, "principal_values_in_HSE06_MHz": [-20.2, -8.23, -8.13], "axis_of_b_in_HSE06": "0.02 0.02 1.00", "quadrupole_coupling_eQVzz/h_MHz": {"HSE06": 3.18, "DD-PBE0": 3.17, "r²SCAN": 2.95, "PBEsol": 2.92}, "η_in_HSE06": 0.85}, {"nucleus": "⁹¹Zr", "count": 1, "place_Å": "0.02 5.06 -0.83", "from_the_nearest_atom_with_the_most_spin_Å": 2.07, "neighbours": "8 O at 2.06 to 2.32 Å", "spin_on_each_atom": {"HSE06": -0.015, "DD-PBE0": -0.015, "r²SCAN": -0.014, "PBEsol": -0.011}, "spin_in_its_sphere_in_HSE06": {"s": -0.003, "p": -0.001, "d": -0.012}, "isotropic_a_MHz": {"HSE06": 11.0, "DD-PBE0": 10.9, "r²SCAN": 9.74, "PBEsol": 8.14}, "axial_b_MHz": {"HSE06": 0.46, "DD-PBE0": 0.46, "r²SCAN": 0.48, "PBEsol": 0.49}, "principal_values_in_HSE06_MHz": [11.9, 10.8, 10.3], "axis_of_b_in_HSE06": "-0.41 0.37 0.83", "quadrupole_coupling_eQVzz/h_MHz": {"HSE06": 32.0, "DD-PBE0": 31.9, "r²SCAN": 33.4, "PBEsol": 35.6}, "η_in_HSE06": 0.98}, {"nucleus": "²⁹Si", "count": 1, "place_Å": "0.04 4.92 2.21", "from_the_nearest_atom_with_the_most_spin_Å": 2.96, "neighbours": "4 O at 1.62 to 1.64 Å", "spin_on_each_atom": {"HSE06": -0.002, "DD-PBE0": -0.002, "r²SCAN": -0.002, "PBEsol": 0.0}, "spin_in_its_sphere_in_HSE06": {"s": -0.001, "p": -0.001}, "isotropic_a_MHz": {"HSE06": 6.59, "DD-PBE0": 6.47, "r²SCAN": 7.59, "PBEsol": 6.89}, "axial_b_MHz": {"HSE06": -0.48, "DD-PBE0": -0.48, "r²SCAN": -0.45, "PBEsol": -0.4}, "principal_values_in_HSE06_MHz": [7.32, 6.81, 5.64], "axis_of_b_in_HSE06": "0.21 0.49 0.84"}], "agreement_between_methods": {"about": "Each is against HSE06. The overlap is 1 − Σ|s − s′|/Σ(|s| + |s′|) over all atoms, and is 1 where their spins are the same. The counts and the mean are over the shells above that have a principal value of 5 MHz or more in HSE06, and the mean is of the changes' sizes, in the principal value whose axis lies nearest to that of HSE06's largest. DD-PBE0 has nearly HSE06's share of exact exchange in this host, so their agreement is little test.", "DD-PBE0": {"overlap_of_the_atoms'_spins": 0.99, "shells_with_the_same_sign_of_a": "8 of 8", "same_strongest_shell": true, "mean_change_in_the_largest_principal_value_percent": 1}, "r²SCAN": {"overlap_of_the_atoms'_spins": 0.92, "shells_with_the_same_sign_of_a": "8 of 8", "same_strongest_shell": true, "mean_change_in_the_largest_principal_value_percent": 16}, "PBEsol": {"overlap_of_the_atoms'_spins": 0.83, "shells_with_the_same_sign_of_a": "8 of 8", "same_strongest_shell": true, "mean_change_in_the_largest_principal_value_percent": 18}}, "host_crystal": {"space_group": "I4_1/amd", "primitive_cell_Å": ["3.3114 3.3114 2.9940", "-3.3114 -3.3114 2.9940", "3.3114 -3.3114 -2.9940"], "supercell_matrix": [[-3, -2, -2], [2, 0, -1], [0, -1, 2]], "nearest_image_Å": 13.8}, "run_times": ["a rough start in PBEsol or PBEsol+U, an HSE06 relaxation, and the couplings in HSE06 and then in the three other methods, in VASP (180 atoms): 15,491 s on 16 vCPUs (Intel Xeon)."]}